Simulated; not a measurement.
{"series": "A free film of HfO2 with faces that come from the fluorite cube's {111}, 5 layers of cations thick, at its crystal's own lattice, with 4 × (O replaced by 2 F) on each face of the cell", "what_changes": "the phase and its face", "about": "These values are gathered from the members' own records, and the series may have further members that aren't given here. A pair of members is compared in the methods that have both. The methods disagree on it if two put it in opposite orders, each by more than any stated margin, and it's otherwise too close to tell if one is within that margin. Signs are counted likewise. A percentage is null where the mean size is within the margin. Agreement between methods doesn't show that they're right.", "quantities": [{"quantity": "the mean surface energy of its two faces, against free HF and H2O at 0 K, in J/m²", "methods_and_checks": ["Single points, in VASP unless another code is named, on r²SCAN+rVV10 structures that the learned potential PET-MAD searched, at 0 K with static nuclei. One-shot HSE06 is HSE06's energy and levels on r²SCAN+rVV10's orbitals, without self-consistency. It hasn't been checked against measurements. A search with twice the effort, from another seed, found a lower form, by over 0.02 J/m², in 3 of 34 films with an ending or moved ions that keep their phase. The largest gain was 0.09 J/m², or 8% of their mean surface energy. The records give the forms so found, but a film with no such start may have missed as much."], "members": [{"member": "monoclinic (P2₁/c), (-111)", "note": "It lies on another cut of the crystal than the one that breaks the fewest bonds, on which it ended higher or left its phase. Its cut leaves part of a rumpled layer on each face, so each of its layers here joins parts of two. Like films may lie on either cut, and a difference between them can be mainly due to that. The bare film that its change counts from lies on another cut of the crystal, so that change includes rearranging the film from one cut to the other. Its cut leaves two unlike faces.", "r²SCAN+rVV10": -1.055, "r²SCAN": -1.214, "PBEsol": -0.984, "LDA": -1.113, "one-shot HSE06": -1.041}, {"member": "monoclinic (P2₁/c), (111)", "note": "It was cut through a plane of cations, which left at least one face grooved or stepped, with its outer plane only partly filled. Its layers here are equal groups of cations in order of their heights as cut, and one may span two planes. It lies on another cut of the crystal than the one that breaks the fewest bonds, on which it ended higher or left its phase. Like films may lie on either cut, and a difference between them can be mainly due to that. The bare film that its change counts from lies on another cut of the crystal, so that change includes rearranging the film from one cut to the other. Its cut leaves two unlike faces.", "r²SCAN+rVV10": -0.809, "r²SCAN": -1.0, "PBEsol": -0.779, "LDA": -0.834, "one-shot HSE06": -0.89}, {"member": "polar orthorhombic (Pca2₁), (111)", "note": "Its faces have over 11 μC/cm² of uncancelled charge."}, {"member": "tetragonal (P4₂/nmc), (101)", "note": "A film that we count as having left this phase is 0.17 J/m² lower in r²SCAN+rVV10. Any faces with which it leaves its phase are passed over, so its faces needn't be those that it has at other thicknesses. It was cut through a plane of cations, which left at least one face grooved or stepped, with its outer plane only partly filled. Its layers here are equal groups of cations in order of their heights as cut, and one may span two planes. It lies on another cut of the crystal than the one that breaks the fewest bonds, on which it ended higher or left its phase. Like films may lie on either cut, and a difference between them can be mainly due to that. The bare film that its change counts from lies on another cut of the crystal, so that change includes rearranging the film from one cut to the other. The bare film that its change counts from is only metastable, 0.09 J/m² over one that has left the phase, in r²SCAN+rVV10.", "r²SCAN+rVV10": -1.041, "r²SCAN": -1.243, "PBEsol": -1.004, "LDA": -1.112, "one-shot HSE06": -1.127}], "agreement": {"margin": 0.02, "all methods": {"on_each_member's_sign": {"agree": 3, "disagree": 0}, "on_each_pair's_order": {"agree": 2, "disagree": 0, "too_close_to_tell": 1}}, "r²SCAN against r²SCAN+rVV10": {"on_each_member's_sign": {"agree": 3, "disagree": 0}, "on_each_pair's_order": {"agree": 2, "disagree": 0, "too_close_to_tell": 1}, "mean_difference": -0.184, "mean_absolute_difference_as_percent_of_the_mean_size": 19.0, "mean_absolute_difference_in_changes_between_members_as_percent_of_their_mean_size": 17.5}, "PBEsol against r²SCAN+rVV10": {"on_each_member's_sign": {"agree": 3, "disagree": 0}, "on_each_pair's_order": {"agree": 2, "disagree": 0, "too_close_to_tell": 1}, "mean_difference": 0.046, "mean_absolute_difference_as_percent_of_the_mean_size": 4.8, "mean_absolute_difference_in_changes_between_members_as_percent_of_their_mean_size": 16.7}, "LDA against r²SCAN+rVV10": {"on_each_member's_sign": {"agree": 3, "disagree": 0}, "on_each_pair's_order": {"agree": 2, "disagree": 0, "too_close_to_tell": 1}, "mean_difference": -0.0513, "mean_absolute_difference_as_percent_of_the_mean_size": 5.3, "mean_absolute_difference_in_changes_between_members_as_percent_of_their_mean_size": 18.7}, "one-shot HSE06 against r²SCAN+rVV10": {"on_each_member's_sign": {"agree": 3, "disagree": 0}, "on_each_pair's_order": {"agree": 2, "disagree": 0, "too_close_to_tell": 1}, "mean_difference": -0.051, "mean_absolute_difference_as_percent_of_the_mean_size": 6.2, "mean_absolute_difference_in_changes_between_members_as_percent_of_their_mean_size": 40.7}}}, {"quantity": "the film's energy over the compound's usual crystal, against free HF and H2O at 0 K, in meV per cation", "methods_and_checks": ["Single points, in VASP unless another code is named, on r²SCAN+rVV10 structures that the learned potential PET-MAD searched, at 0 K with static nuclei. One-shot HSE06 is HSE06's energy and levels on r²SCAN+rVV10's orbitals, without self-consistency. It hasn't been checked against measurements. A search with twice the effort, from another seed, found a lower form, by over 0.02 J/m², in 3 of 34 films with an ending or moved ions that keep their phase. The largest gain was 0.09 J/m², or 8% of their mean surface energy. The records give the forms so found, but a film with no such start may have missed as much."], "members": [{"member": "monoclinic (P2₁/c), (-111)", "note": "It lies on another cut of the crystal than the one that breaks the fewest bonds, on which it ended higher or left its phase. Its cut leaves part of a rumpled layer on each face, so each of its layers here joins parts of two. Like films may lie on either cut, and a difference between them can be mainly due to that. The bare film that its change counts from lies on another cut of the crystal, so that change includes rearranging the film from one cut to the other. Its cut leaves two unlike faces.", "r²SCAN+rVV10": -286.8, "r²SCAN": -330.1, "PBEsol": -267.7, "LDA": -302.6, "one-shot HSE06": -283.1}, {"member": "monoclinic (P2₁/c), (111)", "note": "It was cut through a plane of cations, which left at least one face grooved or stepped, with its outer plane only partly filled. Its layers here are equal groups of cations in order of their heights as cut, and one may span two planes. It lies on another cut of the crystal than the one that breaks the fewest bonds, on which it ended higher or left its phase. Like films may lie on either cut, and a difference between them can be mainly due to that. The bare film that its change counts from lies on another cut of the crystal, so that change includes rearranging the film from one cut to the other. Its cut leaves two unlike faces.", "r²SCAN+rVV10": -245.5, "r²SCAN": -303.4, "PBEsol": -236.3, "LDA": -252.9, "one-shot HSE06": -269.8}, {"member": "polar orthorhombic (Pca2₁), (111)", "note": "Its faces have over 11 μC/cm² of uncancelled charge.", "r²SCAN+rVV10": -218.1, "r²SCAN": -253.9, "PBEsol": -184.4, "LDA": -231.5, "one-shot HSE06": -200.5}, {"member": "tetragonal (P4₂/nmc), (101)", "note": "A film that we count as having left this phase is 0.17 J/m² lower in r²SCAN+rVV10. Any faces with which it leaves its phase are passed over, so its faces needn't be those that it has at other thicknesses. It was cut through a plane of cations, which left at least one face grooved or stepped, with its outer plane only partly filled. Its layers here are equal groups of cations in order of their heights as cut, and one may span two planes. It lies on another cut of the crystal than the one that breaks the fewest bonds, on which it ended higher or left its phase. Like films may lie on either cut, and a difference between them can be mainly due to that. The bare film that its change counts from lies on another cut of the crystal, so that change includes rearranging the film from one cut to the other. The bare film that its change counts from is only metastable, 0.09 J/m² over one that has left the phase, in r²SCAN+rVV10.", "r²SCAN+rVV10": -162.8, "r²SCAN": -199.3, "PBEsol": -145.3, "LDA": -195.7, "one-shot HSE06": -159.0}], "agreement": {"margin": 3.0, "all methods": {"on_each_member's_sign": {"agree": 4, "disagree": 0}, "on_each_pair's_order": {"agree": 6, "disagree": 0}}, "r²SCAN against r²SCAN+rVV10": {"on_each_member's_sign": {"agree": 4, "disagree": 0}, "on_each_pair's_order": {"agree": 6, "disagree": 0}, "mean_difference": -43.4, "mean_absolute_difference_as_percent_of_the_mean_size": 19.0, "mean_absolute_difference_in_changes_between_members_as_percent_of_their_mean_size": 18.3}, "PBEsol against r²SCAN+rVV10": {"on_each_member's_sign": {"agree": 4, "disagree": 0}, "on_each_pair's_order": {"agree": 6, "disagree": 0}, "mean_difference": 19.9, "mean_absolute_difference_as_percent_of_the_mean_size": 8.7, "mean_absolute_difference_in_changes_between_members_as_percent_of_their_mean_size": 18.8}, "LDA against r²SCAN+rVV10": {"on_each_member's_sign": {"agree": 4, "disagree": 0}, "on_each_pair's_order": {"agree": 6, "disagree": 0}, "mean_difference": -17.4, "mean_absolute_difference_as_percent_of_the_mean_size": 7.6, "mean_absolute_difference_in_changes_between_members_as_percent_of_their_mean_size": 19.8}, "one-shot HSE06 against r²SCAN+rVV10": {"on_each_member's_sign": {"agree": 4, "disagree": 0}, "on_each_pair's_order": {"agree": 6, "disagree": 0}, "mean_difference": 0.2, "mean_absolute_difference_as_percent_of_the_mean_size": 5.4, "mean_absolute_difference_in_changes_between_members_as_percent_of_their_mean_size": 31.5}}}, {"quantity": "the film's gap, in eV", "methods_and_checks": ["Single points, in VASP unless another code is named, on r²SCAN+rVV10 structures that the learned potential PET-MAD searched, at 0 K with static nuclei. One-shot HSE06 is HSE06's energy and levels on r²SCAN+rVV10's orbitals, without self-consistency. The crystals' ionisation energies in HSE06, one-shot or self-consistent, against 9 from photoemission on oxides and GaN: 7% off on average (our mark is 10%), and 3 are too large in size; the changes between them are 71% off (mark 50%), and 24 of 27 go the right way. This missed our marks. A search with twice the effort, from another seed, found a lower form, by over 0.02 J/m², in 3 of 34 films with an ending or moved ions that keep their phase. The largest gain was 0.09 J/m², or 8% of their mean surface energy. The records give the forms so found, but a film with no such start may have missed as much. One-shot gaps are wider than self-consistent ones by 10% in TiO2, 32% in CeO2, and within 5% of them in our other compounds that had both."], "members": [{"member": "monoclinic (P2₁/c), (-111)", "note": "It lies on another cut of the crystal than the one that breaks the fewest bonds, on which it ended higher or left its phase. Its cut leaves part of a rumpled layer on each face, so each of its layers here joins parts of two. Like films may lie on either cut, and a difference between them can be mainly due to that. The bare film that its change counts from lies on another cut of the crystal, so that change includes rearranging the film from one cut to the other. Its cut leaves two unlike faces.", "r²SCAN+rVV10": 4.74, "one-shot HSE06": 5.95}, {"member": "monoclinic (P2₁/c), (111)", "note": "It was cut through a plane of cations, which left at least one face grooved or stepped, with its outer plane only partly filled. Its layers here are equal groups of cations in order of their heights as cut, and one may span two planes. It lies on another cut of the crystal than the one that breaks the fewest bonds, on which it ended higher or left its phase. Like films may lie on either cut, and a difference between them can be mainly due to that. The bare film that its change counts from lies on another cut of the crystal, so that change includes rearranging the film from one cut to the other. Its cut leaves two unlike faces.", "r²SCAN+rVV10": 4.66, "one-shot HSE06": 5.88}, {"member": "polar orthorhombic (Pca2₁), (111)", "note": "Its faces have over 11 μC/cm² of uncancelled charge.", "r²SCAN+rVV10": 4.18, "one-shot HSE06": 5.47}, {"member": "tetragonal (P4₂/nmc), (101)", "note": "A film that we count as having left this phase is 0.17 J/m² lower in r²SCAN+rVV10. Any faces with which it leaves its phase are passed over, so its faces needn't be those that it has at other thicknesses. It was cut through a plane of cations, which left at least one face grooved or stepped, with its outer plane only partly filled. Its layers here are equal groups of cations in order of their heights as cut, and one may span two planes. It lies on another cut of the crystal than the one that breaks the fewest bonds, on which it ended higher or left its phase. Like films may lie on either cut, and a difference between them can be mainly due to that. The bare film that its change counts from lies on another cut of the crystal, so that change includes rearranging the film from one cut to the other. The bare film that its change counts from is only metastable, 0.09 J/m² over one that has left the phase, in r²SCAN+rVV10.", "r²SCAN+rVV10": 5.36, "one-shot HSE06": 6.58}], "agreement": {"margin": 0.05, "one-shot HSE06 against r²SCAN+rVV10": {"on_each_member's_sign": {"agree": 4, "disagree": 0}, "on_each_pair's_order": {"agree": 6, "disagree": 0}, "mean_difference": 1.23, "mean_absolute_difference_as_percent_of_the_mean_size": 26.1, "mean_absolute_difference_in_changes_between_members_as_percent_of_their_mean_size": 6.6}}}, {"quantity": "the crystal's ionisation energy through the film's faces, as their mean, in eV", "methods_and_checks": ["Single points, in VASP unless another code is named, on r²SCAN+rVV10 structures that the learned potential PET-MAD searched, at 0 K with static nuclei. One-shot HSE06 is HSE06's energy and levels on r²SCAN+rVV10's orbitals, without self-consistency. The crystals' ionisation energies in HSE06, one-shot or self-consistent, against 9 from photoemission on oxides and GaN: 7% off on average (our mark is 10%), and 3 are too large in size; the changes between them are 71% off (mark 50%), and 24 of 27 go the right way. This missed our marks. A search with twice the effort, from another seed, found a lower form, by over 0.02 J/m², in 3 of 34 films with an ending or moved ions that keep their phase. The largest gain was 0.09 J/m², or 8% of their mean surface energy. The records give the forms so found, but a film with no such start may have missed as much. One-shot gaps are wider than self-consistent ones by 10% in TiO2, 32% in CeO2, and within 5% of them in our other compounds that had both."], "members": [{"member": "monoclinic (P2₁/c), (-111)", "note": "It lies on another cut of the crystal than the one that breaks the fewest bonds, on which it ended higher or left its phase. Its cut leaves part of a rumpled layer on each face, so each of its layers here joins parts of two. Like films may lie on either cut, and a difference between them can be mainly due to that. The bare film that its change counts from lies on another cut of the crystal, so that change includes rearranging the film from one cut to the other. Its cut leaves two unlike faces.", "r²SCAN+rVV10": 10.02, "one-shot HSE06": 10.75}, {"member": "monoclinic (P2₁/c), (111)", "note": "It was cut through a plane of cations, which left at least one face grooved or stepped, with its outer plane only partly filled. Its layers here are equal groups of cations in order of their heights as cut, and one may span two planes. It lies on another cut of the crystal than the one that breaks the fewest bonds, on which it ended higher or left its phase. Like films may lie on either cut, and a difference between them can be mainly due to that. The bare film that its change counts from lies on another cut of the crystal, so that change includes rearranging the film from one cut to the other. Its cut leaves two unlike faces.", "r²SCAN+rVV10": 9.15, "one-shot HSE06": 9.89}, {"member": "polar orthorhombic (Pca2₁), (111)", "note": "Its faces have over 11 μC/cm² of uncancelled charge."}, {"member": "tetragonal (P4₂/nmc), (101)", "note": "A film that we count as having left this phase is 0.17 J/m² lower in r²SCAN+rVV10. Any faces with which it leaves its phase are passed over, so its faces needn't be those that it has at other thicknesses. It was cut through a plane of cations, which left at least one face grooved or stepped, with its outer plane only partly filled. Its layers here are equal groups of cations in order of their heights as cut, and one may span two planes. It lies on another cut of the crystal than the one that breaks the fewest bonds, on which it ended higher or left its phase. Like films may lie on either cut, and a difference between them can be mainly due to that. The bare film that its change counts from lies on another cut of the crystal, so that change includes rearranging the film from one cut to the other. The bare film that its change counts from is only metastable, 0.09 J/m² over one that has left the phase, in r²SCAN+rVV10.", "r²SCAN+rVV10": 9.12, "one-shot HSE06": 9.83}], "agreement": {"margin": 0.05, "one-shot HSE06 against r²SCAN+rVV10": {"on_each_member's_sign": {"agree": 3, "disagree": 0}, "on_each_pair's_order": {"agree": 2, "disagree": 0, "too_close_to_tell": 1}, "mean_difference": 0.727, "mean_absolute_difference_as_percent_of_the_mean_size": 7.7, "mean_absolute_difference_in_changes_between_members_as_percent_of_their_mean_size": 3.3}}}, {"quantity": "the energy of the change from the bare film, against free HF and H2O at 0 K, in eV for each (O replaced by 2 F)", "methods_and_checks": ["Single points, in VASP unless another code is named, on r²SCAN+rVV10 structures that the learned potential PET-MAD searched, at 0 K with static nuclei. One-shot HSE06 is HSE06's energy and levels on r²SCAN+rVV10's orbitals, without self-consistency. It hasn't been checked against measurements. A search with twice the effort, from another seed, found a lower form, by over 0.02 J/m², in 3 of 34 films with an ending or moved ions that keep their phase. The largest gain was 0.09 J/m², or 8% of their mean surface energy. The records give the forms so found, but a film with no such start may have missed as much."], "members": [{"member": "monoclinic (P2₁/c), (-111)", "note": "It lies on another cut of the crystal than the one that breaks the fewest bonds, on which it ended higher or left its phase. Its cut leaves part of a rumpled layer on each face, so each of its layers here joins parts of two. Like films may lie on either cut, and a difference between them can be mainly due to that. The bare film that its change counts from lies on another cut of the crystal, so that change includes rearranging the film from one cut to the other. Its cut leaves two unlike faces.", "r²SCAN+rVV10": -1.74, "r²SCAN": -1.684, "PBEsol": -1.47, "LDA": -1.706, "one-shot HSE06": -1.476}, {"member": "monoclinic (P2₁/c), (111)", "note": "It was cut through a plane of cations, which left at least one face grooved or stepped, with its outer plane only partly filled. Its layers here are equal groups of cations in order of their heights as cut, and one may span two planes. It lies on another cut of the crystal than the one that breaks the fewest bonds, on which it ended higher or left its phase. Like films may lie on either cut, and a difference between them can be mainly due to that. The bare film that its change counts from lies on another cut of the crystal, so that change includes rearranging the film from one cut to the other. Its cut leaves two unlike faces.", "r²SCAN+rVV10": -1.925, "r²SCAN": -1.886, "PBEsol": -1.653, "LDA": -1.879, "one-shot HSE06": -1.699}, {"member": "polar orthorhombic (Pca2₁), (111)", "note": "Its faces have over 11 μC/cm² of uncancelled charge.", "r²SCAN+rVV10": -1.893, "r²SCAN": -1.841, "PBEsol": -1.608, "LDA": -1.87, "one-shot HSE06": -1.632}, {"member": "tetragonal (P4₂/nmc), (101)", "note": "A film that we count as having left this phase is 0.17 J/m² lower in r²SCAN+rVV10. Any faces with which it leaves its phase are passed over, so its faces needn't be those that it has at other thicknesses. It was cut through a plane of cations, which left at least one face grooved or stepped, with its outer plane only partly filled. Its layers here are equal groups of cations in order of their heights as cut, and one may span two planes. It lies on another cut of the crystal than the one that breaks the fewest bonds, on which it ended higher or left its phase. Like films may lie on either cut, and a difference between them can be mainly due to that. The bare film that its change counts from lies on another cut of the crystal, so that change includes rearranging the film from one cut to the other. The bare film that its change counts from is only metastable, 0.09 J/m² over one that has left the phase, in r²SCAN+rVV10.", "r²SCAN+rVV10": -1.812, "r²SCAN": -1.785, "PBEsol": -1.566, "LDA": -1.806, "one-shot HSE06": -1.625}], "agreement": {"margin": 0.03, "all methods": {"on_each_member's_sign": {"agree": 4, "disagree": 0}, "on_each_pair's_order": {"agree": 4, "disagree": 0, "too_close_to_tell": 2}}, "r²SCAN against r²SCAN+rVV10": {"on_each_member's_sign": {"agree": 4, "disagree": 0}, "on_each_pair's_order": {"agree": 6, "disagree": 0}, "mean_difference": 0.0435, "mean_absolute_difference_as_percent_of_the_mean_size": 2.4, "mean_absolute_difference_in_changes_between_members_as_percent_of_their_mean_size": 15.7}, "PBEsol against r²SCAN+rVV10": {"on_each_member's_sign": {"agree": 4, "disagree": 0}, "on_each_pair's_order": {"agree": 6, "disagree": 0}, "mean_difference": 0.268, "mean_absolute_difference_as_percent_of_the_mean_size": 14.6, "mean_absolute_difference_in_changes_between_members_as_percent_of_their_mean_size": 18.7}, "LDA against r²SCAN+rVV10": {"on_each_member's_sign": {"agree": 4, "disagree": 0}, "on_each_pair's_order": {"agree": 5, "disagree": 0, "too_close_to_tell": 1}, "mean_difference": 0.0272, "mean_absolute_difference_as_percent_of_the_mean_size": 1.5, "mean_absolute_difference_in_changes_between_members_as_percent_of_their_mean_size": 20.6}, "one-shot HSE06 against r²SCAN+rVV10": {"on_each_member's_sign": {"agree": 4, "disagree": 0}, "on_each_pair's_order": {"agree": 5, "disagree": 0, "too_close_to_tell": 1}, "mean_difference": 0.235, "mean_absolute_difference_as_percent_of_the_mean_size": 12.7, "mean_absolute_difference_in_changes_between_members_as_percent_of_their_mean_size": 41.8}}}, {"quantity": "the mean surface stress, in N/m", "methods_and_checks": ["Single points, in VASP unless another code is named, on r²SCAN+rVV10 structures that the learned potential PET-MAD searched, at 0 K with static nuclei. One-shot HSE06 is HSE06's energy and levels on r²SCAN+rVV10's orbitals, without self-consistency. It hasn't been checked against measurements. A search with twice the effort, from another seed, found a lower form, by over 0.02 J/m², in 3 of 34 films with an ending or moved ions that keep their phase. The largest gain was 0.09 J/m², or 8% of their mean surface energy. The records give the forms so found, but a film with no such start may have missed as much."], "members": [{"member": "monoclinic (P2₁/c), (-111)", "note": "It lies on another cut of the crystal than the one that breaks the fewest bonds, on which it ended higher or left its phase. Its cut leaves part of a rumpled layer on each face, so each of its layers here joins parts of two. Like films may lie on either cut, and a difference between them can be mainly due to that. The bare film that its change counts from lies on another cut of the crystal, so that change includes rearranging the film from one cut to the other. Its cut leaves two unlike faces.", "r²SCAN+rVV10": 0.05}, {"member": "monoclinic (P2₁/c), (111)", "note": "It was cut through a plane of cations, which left at least one face grooved or stepped, with its outer plane only partly filled. Its layers here are equal groups of cations in order of their heights as cut, and one may span two planes. It lies on another cut of the crystal than the one that breaks the fewest bonds, on which it ended higher or left its phase. Like films may lie on either cut, and a difference between them can be mainly due to that. The bare film that its change counts from lies on another cut of the crystal, so that change includes rearranging the film from one cut to the other. Its cut leaves two unlike faces.", "r²SCAN+rVV10": 1.45}, {"member": "polar orthorhombic (Pca2₁), (111)", "note": "Its faces have over 11 μC/cm² of uncancelled charge."}, {"member": "tetragonal (P4₂/nmc), (101)", "note": "A film that we count as having left this phase is 0.17 J/m² lower in r²SCAN+rVV10. Any faces with which it leaves its phase are passed over, so its faces needn't be those that it has at other thicknesses. It was cut through a plane of cations, which left at least one face grooved or stepped, with its outer plane only partly filled. Its layers here are equal groups of cations in order of their heights as cut, and one may span two planes. It lies on another cut of the crystal than the one that breaks the fewest bonds, on which it ended higher or left its phase. Like films may lie on either cut, and a difference between them can be mainly due to that. The bare film that its change counts from lies on another cut of the crystal, so that change includes rearranging the film from one cut to the other. The bare film that its change counts from is only metastable, 0.09 J/m² over one that has left the phase, in r²SCAN+rVV10.", "r²SCAN+rVV10": -2.43}]}]}